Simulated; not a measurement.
{"formula": "Rb2Mn3Se4", "space_group": "Ibam", "property": "magnetic ground state among collinear orders", "method": {"name": "r²SCAN+rVV10", "program": "dft", "known_error": "On insulators without a U in our tests, it told rightly whether a magnet has a net moment or is an antiferromagnet in 124 of 135, missed measured ordered moments by 0.4 μB on average, and gave an order to 9 of 22 that really have none. Its competing phases and elements may have used one too. Put on one zero, their energies agreed within 0.13 meV per atom in nine of ten, but about one magnetic run in fifty ended in another state."}, "notes": ["The moments are spins alone, and a site's is that within a sphere whose radius is about 0.4 of its atom's shortest bond.", "A label such as Mn1 counts that element's sites, in the structure's order.", "Without a U, the gap in r²SCAN+rVV10 of a compound with moments on an open d shell can be several times too narrow."], "caution": "Some of these results are doubtful; see the notes after them.", "structure": {"cell": {"a": 5.946, "b": 11.679, "c": 14.033}, "sites": [["Rb", "8j", 0.2346, 0.3782, 0], ["Mn", "4a", 0, 0, 0.25], ["Mn", "8g", 0, 0.2601, 0.25], ["Se", "16k", 0.2309, 0.1308, 0.1451]], "relaxed_in": "r²SCAN+rVV10", "starting_structure": "a calculated one from the Materials Project"}, "values": {"magnetic_order": "antiferromagnetic", "kind_of_order_is_decided_in_this_method": true, "net_moment_μB_per_formula_unit": 0.0, "site_moments_μB": {"Mn1": [4.2, -4.2], "Mn2": [4.1, -4.1]}, "list_of_orders": [{"order": "the ground state's order (spins opposed in all of the Mn2–Mn2 pairs at 2.98 Å, all of the Mn1–Mn2 pairs at 3.04 Å and all of the Mn1–Mn1 pairs at 7.02 Å)", "energy_meV_per_magnetic_atom": -320}, {"order": "spins opposed in all of the Mn2–Mn2 pairs at 2.98 Å, all of the Mn1–Mn2 pairs at 3.04 Å and none of the Mn1–Mn1 pairs at 7.02 Å", "energy_meV_per_magnetic_atom": -317}, {"order": "spins opposed in all of the Mn2–Mn2 pairs at 2.98 Å, half of the Mn1–Mn2 pairs at 3.04 Å and none of the Mn1–Mn1 pairs at 7.02 Å", "energy_meV_per_magnetic_atom": -281}, {"order": "parallel spins", "energy_meV_per_magnetic_atom": 0}]}, "ground_state": {"method": "r²SCAN+rVV10", "program": "dft", "energy_above_hull_meV_per_atom": 0}, "notes_on_the_results": {"notes": ["By their coarse meshes of k-points, the list's energies can be several meV off.", "Spins are opposed in all of the Mn2–Mn2 pairs at 2.98 Å and in all of the Mn1–Mn2 pairs at 3.04 Å.", "This is the lowest state found from 32 collinear starts. The list's distances and energies, per Mn, are from rougher runs with fewer k-points, on one structure close to the final one. With the two compared states relaxed and with the full k-points, this state lies 266 meV per Mn below parallel spins. The list leaves out further states, from −247 up."]}}